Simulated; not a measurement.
{"formula": "Nb4ZnInC2", "space_group": "P-6m2", "property": "orbital make-up of the electronic states", "method": {"name": "r²SCAN, with Löwdin's projections of the states", "program": "our DFT code", "known_error": "In our tests on 61 crystals, our DFT code and VASP agreed within 0.05 eV on a centre and 1 point on a share nine times in ten, but another choice of orbitals often changes a share by 10 to 60% of itself, and typically moves a centre by 0.1 eV, or by 0.3 for an early metal's d and 0.7 for a metal's p."}, "notes": ["Our DFT code projects the states on free atoms' orbitals, made orthogonal by Löwdin's method, and our own script averages over energy, so counts and shares are approximate.", "A shell's centre is the mean energy of the middle 80% of its filled states, over all its element's atoms, and its marks are the means around their 10% and 90% points. Its count includes its share of the bonds, so a formally empty shell has one too.", "In our tests against measurement (in arXiv:1505.05245 and arXiv:2007.11150), r²SCAN put the d states of Zn and Cd 1.6 to 3.2 eV too high.", "Energies are from the Fermi level, and states are counted down to −17 eV. A shell may have gaps between its marks, so its centre is a mean and needn't be a level. Weight in a distant band can pull a mark far out, and the centre too.", "Densities of states are of both spins, and are converged to about 5%, except beside narrow peaks and in dips. Those at the Fermi level are averaged over about 0.1 eV, so beside a steep edge they take in its tail.", "The rest of the states lies in shells that aren't named, such as most elements' outer s, or in no orbital, as between the atoms. Most metals' empty p shells aren't projected on, so their neighbours' counts and shares take in part of that weight.", "These states are calculated without spin–orbit coupling, which would split In 5p."], "structure": {"cell": {"a": 3.165, "c": 14.011}, "sites": [["Nb", "2g", 0, 0, 0.3265], ["Nb", "2h", "1/3", "2/3", 0.1563], ["Zn", "1a", 0, 0, 0], ["In", "1d", "1/3", "2/3", 0.5], ["C", "2i", "2/3", "1/3", 0.2401]], "relaxed_in": "r²SCAN", "starting_structure": "a calculated one from the Open Quantum Materials Database"}, "values": {"filled_shells": {"Nb 4d": {"electrons_per_atom": 4.2, "centre_eV": -3.04, "lower_mark_eV": null, "upper_mark_eV": -0.7}, "Zn 3d": {"electrons_per_atom": 9.9, "centre_eV": -6.93, "lower_mark_eV": -7.1, "upper_mark_eV": -6.7}, "In 5s": {"electrons_per_atom": 1.1, "centre_eV": -6.06, "lower_mark_eV": -8.9, "upper_mark_eV": -2.8}, "In 5p": {"electrons_per_atom": 2.2, "centre_eV": -3.38, "lower_mark_eV": null, "upper_mark_eV": -1.4}, "C 2p": {"electrons_per_atom": 3.1, "centre_eV": -4.71, "lower_mark_eV": -6.0, "upper_mark_eV": -3.3}}, "states_at_the_fermi_level_per_eV_per_atom": 0.4, "mean_states_per_eV_per_atom_in_ranges_from_the_fermi_level": {"−1.5 to 0 eV": 0.52, "−0.3 to 0 eV": 0.37, "0 to 0.3 eV": 0.42, "0 to 1.5 eV": 0.55}, "shares_at_the_fermi_level_percent": {"Nb 4d": 85, "In 5p": 5, "C 2p": 3, "Zn 3d": 1, "the rest": 6}, "states_at_the_fermi_level_per_eV_per_atom_of_its_element": {"Nb 4d": 0.68, "Zn 3d": 0.02, "In 5s": 0.008, "In 5p": 0.16, "C 2p": 0.051}}, "ground_state": {"method": "r²SCAN", "program": "our DFT code", "energy_above_hull_meV_per_atom": 40, "magnetic_order": "none"}, "notes_on_the_results": {"notes": ["Part of Nb 4d lies far down, among the s bands, which pull its lower mark down to −7.5 eV, so that isn't given as a value.", "Part of In 5p lies far down, among the s bands, which pull its lower mark down to −7.6 eV, so that isn't given as a value.", "Within 1.5 eV of the Fermi level the density of states, per eV and atom and averaged over about 0.1 eV, is highest (0.81) at −1.35 eV. It stays above half of that from −1.53 to −0.73 eV, which reaches beyond those 1.5 eV. Within 1.5 eV of the Fermi level it is lowest (0.29) at −0.65 eV."]}, "run_times": {"this_property": ["Our DFT code, r²SCAN single point with density of states (8 atoms, 507 k-points, 2,880-point k-mesh for the density of states): 51 s on 4 vCPUs (AMD EPYC)."]}}